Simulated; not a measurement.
{"formula": "CaZnOSe", "space_group": "P6_3mc", "property": "band gap", "method": {"name": "HSE06, without phonons or spin–orbit coupling, but for the values that name the coupling", "program": "dft", "known_error": "In our tests on 150 semiconductors to which it gave 1 to 4 eV, HSE06 missed the measured gap by 0.3 eV on average, and was up to about 1 eV too narrow in ionic ones."}, "notes": ["The change that spin–orbit coupling makes to the gap is from HSE06 made self-consistent with it.", "In our tests on 16 gaps under 4 eV, HSE06 with the coupling was 0.2 eV narrower than measured on average, and it can be 1 eV narrower in an ionic crystal."], "values": {"band_gap_eV": 3.25, "gap_type": "direct", "valence_top_at": "Γ", "conduction_bottom_at": "Γ", "least_direct_gap_eV": 3.25, "band_gap_with_spin_orbit_eV": 3.11, "least_direct_gap_with_spin_orbit_eV": 3.11}, "structure": {"cell": {"a": 3.862, "c": 11.58}, "sites": [["Ca", "2b", "1/3", "2/3", 0], ["Zn", "2a", 0, 0, 0.2161], ["O", "2a", 0, 0, 0.0522], ["Se", "2b", "1/3", "2/3", 0.3035]], "relaxed_in": "r²SCAN", "starting_structure": "a calculated one, made by putting other elements into a structure from the Materials Project or the Crystallography Open Database and relaxing it with the learned potential PET-OMat"}, "ground_state": {"method": "r²SCAN", "program": "dft", "energy_above_hull_meV_per_atom": 24, "band_gap_eV": 2.73, "magnetic_order": "none"}, "run_times": {"this_property": ["HSE06 single point (8 atoms, 72 k-points): 15 s on 16 vCPUs (AMD EPYC).", "r²SCAN+SOC single point with band energies (8 atoms, 50 k-points, with a search for the band edges over many further k-points): 9 s on 16 vCPUs (AMD EPYC).", "HSE06+SOC single point (8 atoms, 72 k-points): 73 s on 16 vCPUs (AMD EPYC).", "Together these used 26 vCPU-minutes."]}}